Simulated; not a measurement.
{"formula": "YGaO3", "space_group": "Pnma", "property": "Bader charges", "method": {"name": "r²SCAN, with Bader's analysis of the density", "program": "our DFT code", "known_error": "In our tests on over 100 crystals, our DFT code's and VASP's mean charges of an element differed by 0.01 e in the median, and by about 0.3 e at most, in perchlorates, where our DFT code's match a calculation with all the electrons."}, "notes": ["A Bader charge is not an oxidation state: in a salt it's usually smaller, and in an alloy it also counts how the atoms share the space.", "Our own script averages the atoms' charges, and gives any maximum of the density on a bond between two like atoms of a non-metal or metalloid to those atoms.", "The remaining notes are on the crystal's structure and ground state.", "The gap in r²SCAN is typically 20 to 30% too narrow, by our tests."], "values": {"mean_charges_e": {"Y": 2.25, "Ga": 1.99, "O": -1.41}, "mean_basin_volumes_Å3": {"Y": 11.9, "Ga": 6.8, "O": 12.1}}, "structure": {"cell": {"a": 5.535, "b": 7.547, "c": 5.256}, "sites": [["Y", "4c", 0.0671, 0.25, 0.4821], ["Ga", "4a", 0, 0, 0], ["O", "4c", 0.4651, 0.25, 0.6057], ["O", "8d", 0.197, 0.5543, 0.6952]], "relaxed_in": "r²SCAN", "starting_structure": "a calculated one from the Materials Cloud three-dimensional crystals database, as copied in the data set Massive Atomic Diversity"}, "ground_state": {"method": "r²SCAN", "program": "our DFT code", "energy_above_hull_meV_per_atom": 31, "magnetic_order": "none"}, "run_times": {"this_property": ["Our DFT code, r²SCAN single point with Bader charges (20 atoms, 200 k-points): 25 s on 4 vCPUs (AMD EPYC)."]}}